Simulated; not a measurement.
{"formula": "AlSb", "space_group": "F-43m", "property": "a dopant's or impurity's charge states, levels and formation energy", "of": {"defect": "interstitial Mn"}, "series": ["Guests between the atoms in AlSb (F-43m)", "Mn between the atoms in different crystals"], "results": {"r²SCAN+rVV10": {"method": {"name": "r²SCAN+rVV10 supercell at one k-point, searched from several starting structures in PBEsol, with more supplied afterwards, corrected for its size, and set against HSE06's band edges, with the energies of the states that are stable or nearly so from a larger supercell of 128 atoms at four k-points", "program": "VASP 6.6.1 for the supercells and the alignment of the band edges, and our DFT code for the host's permittivities, gap in HSE06 and competing phases, with our own scripts for the search, the relaxations and the size correction", "known_error": "As it's run here, against 10 measured levels of interstitials (all in Si or Ge), this method was 0.08 eV off on average, or 7% of the gap (18% at worst), where guessing mid-gap is 27% off. Any that it didn't find in the gap (2) count as at its edge. That passed our mark. The tests of the method as it's run here weren't blind: the calculation, and our rules for which values count, were refined after results on those cases had been seen, though nothing was fitted to them. Formation energies were checked only for 8 interstitial 3d metals in Si, and were 0.43 eV (16%) from measured ones on average, and mostly too low.", "formation_energies": "They are VASP's, all lowered by 0.01 eV, which is our DFT code's difference from it on single points at a charge of +1, each with its own elements. That is because VASP's PAW files here are lighter."}, "values": {"host_band_gap_in_HSE06_eV": 1.76, "stable_charges": [2, 1, 0, -1], "transition_levels": [{"charges": "+2/+1", "above_valence_band_eV": 0.76, "below_conduction_band_eV": 1.0}, {"charges": "+1/0", "above_valence_band_eV": 1.09, "below_conduction_band_eV": 0.66}, {"charges": "0/-1", "above_valence_band_eV": 1.54, "below_conduction_band_eV": 0.21}], "formation_energy_with_fermi_level_at_valence_band_top_eV": {"+2": 0.47, "+1": 1.23, "0": 2.32, "-1": 3.87, "-2": 5.96}, "formation_energy_with_fermi_level_in_mid_gap_eV": 2.11, "growth_for_these_energies": {"favours_the_defect": "most", "chemical_potentials_from_elements_at_0_K_eV": {"Mn": -0.45}, "in_equilibrium_with": ["solid MnSb from the Materials Project", "solid MnAl from the Materials Project"]}, "unpaired_electrons": {"+2": 5, "+1": 4, "0": 5, "-1": 4}}, "bader_charges": {"method": "Bader's partition of r²SCAN+rVV10's density in our DFT code, on VASP's structures and spins, in units of e. They are usually much smaller than formal charges.", "by_the_cell's_charge": {"+2": {"guest": 0.81, "nearest_neighbours": [{"element": "Al", "count": 6, "mean_charge": 1.81, "in_the_perfect_crystal": 1.84}, {"element": "Sb", "count": 4, "mean_charge": -1.74, "in_the_perfect_crystal": -1.84}]}, "+1": {"guest": 0.46, "nearest_neighbours": [{"element": "Al", "count": 4, "mean_charge": 1.75, "in_the_perfect_crystal": 1.84}, {"element": "Sb", "count": 6, "mean_charge": -1.77, "in_the_perfect_crystal": -1.84}]}, "0": {"guest": 0.52, "nearest_neighbours": [{"element": "Al", "count": 1, "mean_charge": 0.62, "in_the_perfect_crystal": 1.84}, {"element": "Sb", "count": 4, "mean_charge": -1.64, "in_the_perfect_crystal": -1.84}]}, "−1": {"guest": 0.27, "nearest_neighbours": [{"element": "Al", "count": 1, "mean_charge": 0.59, "in_the_perfect_crystal": 1.84}, {"element": "Sb", "count": 4, "mean_charge": -1.67, "in_the_perfect_crystal": -1.84}]}}}, "second_code": {"method": "Our DFT code repeated the stable states in r²SCAN+rVV10 as single points on VASP's structures and spins, with its own PAW files and its own energies of the elements. It then searched each for a lower electronic state, with the spin free and the atoms held. The structures, the band edges, any change in a larger supercell and any hydrogen-like estimate are taken from the first calculation, so those aren't checked.", "levels_above_valence_band": {"(+2/+1)": {"VASP_eV": 0.76, "dft_eV": 0.78, "difference_as_percent_of_the_gap": 1.3}, "(+1/0)": {"VASP_eV": 1.09, "dft_eV": 1.12, "difference_as_percent_of_the_gap": 1.8}, "(0/−1)": {"VASP_eV": 1.54, "dft_eV": 1.55, "difference_as_percent_of_the_gap": 0.5}}, "formation_energy_from_the_elements_in_mid_gap": {"VASP_eV": 1.68, "dft_eV": 1.66, "difference_as_percent": -1.0}, "search_by_charge": {"+2": "It found no state more than 0.05 eV lower.", "+1": "It found no state more than 0.05 eV lower.", "0": "It found no state more than 0.05 eV lower.", "−1": "It found no state more than 0.05 eV lower."}}}, "HSE06": {"method": {"name": "HSE06 supercell at one k-point, with the atoms relaxed from where r²SCAN+rVV10 left them after a search in PBEsol, and also from where the other hybrid did, and from the structures that were supplied afterwards, and corrected for its size, with r²SCAN+rVV10's changes of energy in a larger supercell of 128 atoms at four k-points", "program": "Our DFT code, after the semilocal runs in VASP 6.6.1, with our own scripts for the search, the relaxations and the size correction", "known_error": "As it's run here, against 9 measured levels of interstitials (all in Si or Ge), this method was 0.13 eV off on average, or 12% of the gap (28% at worst), where guessing mid-gap is 26% off. Any that it didn't find in the gap (2) count as at its edge. That missed our pass mark, since it lacked over a fifth of the levels. It gave no value for 1 more. The tests of the method as it's run here weren't blind: the calculation, and our rules for which values count, were refined after results on those cases had been seen, though nothing was fitted to them."}, "values": {"host_band_gap_eV": 1.76, "stable_charges": [2, 1, 0, -1], "transition_levels": [{"charges": "+2/+1", "above_valence_band_eV": 0.81, "below_conduction_band_eV": 0.94}, {"charges": "+1/0", "above_valence_band_eV": 0.98, "below_conduction_band_eV": 0.77}, {"charges": "0/-1", "above_valence_band_eV": 1.57, "below_conduction_band_eV": 0.18}], "capture_of_a_carrier": {"charge_before": 2, "captures": "electron", "zero_phonon_line_eV": 0.94, "relaxation_energy_eV": 0.36, "mean_phonon_energy_meV": null, "huang_rhys_factor": null, "classical_barrier_to_nonradiative_capture_eV": null, "emission_peak_if_radiative_eV": 0.58, "emission_width_at_300_K_eV": null}}}, "DD-RSH-CAM": {"method": {"name": "DD-RSH-CAM supercell at one k-point, with the atoms relaxed from where r²SCAN+rVV10 left them after a search in PBEsol, and also from where the other hybrid did, and from the structures that were supplied afterwards, and corrected for its size, with r²SCAN+rVV10's changes of energy in a larger supercell of 128 atoms at four k-points", "program": "Our DFT code, after the semilocal runs in VASP 6.6.1, with our own scripts for the search, the relaxations and the size correction", "known_error": "As it's run here, against 9 measured levels of interstitials (all in Si or Ge), this method was 0.23 eV off on average, or 20% of the gap (54% at worst), and mostly too high, where guessing mid-gap is 26% off. Any that it didn't find in the gap (2) count as at its edge. That missed our pass mark, since it lacked over a fifth of the levels. It gave no value for 1 more. The tests of the method as it's run here weren't blind: the calculation, and our rules for which values count, were refined after results on those cases had been seen, though nothing was fitted to them."}, "values": {"host_band_gap_eV": 1.79, "stable_charges": [2, 1, 0], "transition_levels": [{"charges": "+2/+1", "above_valence_band_eV": 0.91, "below_conduction_band_eV": 0.88}, {"charges": "+1/0", "above_valence_band_eV": 0.96, "below_conduction_band_eV": 0.83}], "capture_of_a_carrier": {"charge_before": 1, "captures": "hole", "zero_phonon_line_eV": 0.91, "relaxation_energy_eV": 0.06, "mean_phonon_energy_meV": null, "huang_rhys_factor": null, "classical_barrier_to_nonradiative_capture_eV": null, "emission_peak_if_radiative_eV": 0.85, "emission_width_at_300_K_eV": 0.13}}}}, "agreement": "The functionals r²SCAN+rVV10, HSE06 and DD-RSH-CAM agree that this defect can turn positive (a donor level), but not on whether it can also turn negative (an acceptor level): in r²SCAN+rVV10 and HSE06 it is stable at a charge of +2, +1, 0 and −1; in DD-RSH-CAM at +2, +1 and 0. A level counts here however deep it is, and needn't dope the crystal. Of the levels that can be compared, (+2/+1) differs most: r²SCAN+rVV10, HSE06 and DD-RSH-CAM put it 43%, 46% and 51% of the way up their gaps, and differ by 8% of the gap. These results aren't independent: they share the structures that were supplied, the hybrids otherwise start from r²SCAN+rVV10's structures and spins, or from each other's, and try no other charge, and r²SCAN+rVV10 takes HSE06's band edges. At a charge of +1 their spins differ, with a net moment of 4 μB in r²SCAN+rVV10, 4 μB in HSE06 and 6 μB in DD-RSH-CAM.", "formation_energy_from_the_elements_in_mid_gap": {"about": "The guest comes from its element at 0 K, and any atom that it replaces returns to its own, so no compound limits their chemical potentials. The Fermi level is in the middle of HSE06's gap, and each method has its own lowest charge there. The elements have r²SCAN's structures and magnetic orders in each method, but for weak moments and moves worth under 0.05 eV, and any change that r²SCAN found in a larger supercell is added in each. Unless it's noted otherwise, the r²SCAN and rev-vdW-DF2 values are VASP's, shifted by our DFT code's difference from it on single points in r²SCAN. The HSE06 value comes from the same code and supercells as its levels, with no dispersion forces. The rev-vdW-DF2 value comes from single points in VASP on r²SCAN's structures and spins, at each charge within 0.5 eV of the lowest in r²SCAN. HSE06's and rev-vdW-DF2's formation energies haven't been checked against measurements. HSE06's value rests on elemental Mn, and a hybrid is poorly suited to a magnetic metal.", "r²SCAN+rVV10": {"program": "VASP, shifted towards our DFT code", "charge": 1, "energy_eV": 1.66}, "HSE06": {"program": "our DFT code", "charge": 1, "energy_eV": 1.29, "by_charge_with_fermi_level_at_valence_band_top_eV": {"+2": -0.41, "+1": 0.41, "0": 1.39, "−1": 2.96}}, "rev-vdW-DF2": {"program": "VASP, shifted towards our DFT code", "charge": 1, "energy_eV": 2.08}, "agreement": {"on_the_sign": "they agree", "spread_eV": 0.79, "spread_as_percent_of_the_mean_size": 47}}, "explaining_quantities": {"about": "These are for the first supercell, and the charges that came out stable, except those whose energy is only an estimate. Each functional relaxes from the last one's structure, and stops once it's predicted to gain under 8 meV more (16 in r²SCAN, after its first step), so distances may be a few hundredths of an Å off its own minimum, or still the last one's. One k-point can split bonds that should be equal, by as much as 6% for a soft centre in a narrow gap, and so a splitting of that size doesn't show a real distortion. A guest's move off its site may be false too. Orbitals are Kohn–Sham ones at the supercell's one k-point, which misses the band edges, and count from that functional's own valence-band top with no correction for the cell's charge, so they aren't transition levels. The nearest atoms needn't all be bonded.", "host_band_edges_on_r²SCAN+rVV10's_structure_with_the_mean_potentials_aligned": {"r²SCAN+rVV10": {"valence_band_top_eV": 0.0, "conduction_band_bottom_eV": 1.42}, "HSE06": {"valence_band_top_eV": -0.26, "conduction_band_bottom_eV": 1.49}}, "host_static_permittivity_in_r²SCAN_principal_values": [11.5, 11.5, 11.5], "r²SCAN+rVV10": {"moments_and_shares": "within VASP's atomic spheres", "by_charge": {"+2": {"nearest_atoms_Å": {"Sb": [2.72, 2.73, 2.75, 2.75], "Al": [3.12, 3.14, 3.14, 3.15, 3.15, 3.16]}, "largest_move_of_a_host_atom_Å": 0.13, "the_cell's_moment_μB": 5, "moment_on_the_guest_μB": 4.16, "highest_filled_orbital": {"eV": -0.14, "percent_on_the_guest": 2}, "lowest_empty_orbital": {"eV": 1.07, "percent_on_the_guest": 81}}, "+1": {"nearest_atoms_Å": {"Al": [2.62, 2.72, 2.81, 2.81], "Sb": [3.06, 3.06, 3.08, 3.08, 3.1, 3.13]}, "largest_move_of_a_host_atom_Å": 0.11, "the_cell's_moment_μB": 4, "moment_on_the_guest_μB": 3.74, "highest_filled_orbital": {"eV": 0.67, "percent_on_the_guest": 77}, "lowest_empty_orbital": {"eV": 1.22, "percent_on_the_guest": 33}}, "0": {"no_atom_moved_in_this_functional": true, "nearest_atoms_Å": {"Al": [2.53], "Sb": [2.63, 2.72, 2.72, 2.72]}, "largest_move_of_a_host_atom_Å": 2.49, "the_cell's_moment_μB": 5, "moment_on_the_guest_μB": 4.01, "highest_filled_orbital": {"eV": 0.4, "percent_on_the_guest": 12}, "lowest_empty_orbital": {"eV": 1.35, "percent_on_the_guest": 44}}, "-1": {"nearest_atoms_Å": {"Al": [2.5], "Sb": [2.61, 2.69, 2.72, 2.74]}, "largest_move_of_a_host_atom_Å": 2.3, "the_cell's_moment_μB": 4, "moment_on_the_guest_μB": 3.79, "highest_filled_orbital": {"eV": 1.05, "percent_on_the_guest": 48}, "lowest_empty_orbital": {"eV": 1.63, "percent_on_the_guest": 41}}}}, "HSE06": {"moments_and_shares": "Hirshfeld's and Voronoi's, in our DFT code", "by_charge": {"+2": {"no_atom_moved_in_this_functional": true, "nearest_atoms_Å": {"Sb": [2.72, 2.73, 2.75, 2.75], "Al": [3.12, 3.14, 3.14, 3.15, 3.15, 3.16]}, "largest_move_of_a_host_atom_Å": 0.13, "the_cell's_moment_μB": 5, "moment_on_the_guest_μB": 4.36, "highest_filled_orbital": {"eV": -0.2, "percent_on_the_guest": 1}, "lowest_empty_orbital": {"eV": 1.58, "percent_on_the_guest": 16}}, "+1": {"nearest_atoms_Å": {"Al": [2.61, 2.75, 2.82, 2.83], "Sb": [3.06, 3.07, 3.08, 3.08, 3.08, 3.13]}, "largest_move_of_a_host_atom_Å": 0.12, "the_cell's_moment_μB": 4, "moment_on_the_guest_μB": 3.85, "highest_filled_orbital": {"eV": 0.59, "percent_on_the_guest": 54}, "lowest_empty_orbital": {"eV": 1.63, "percent_on_the_guest": 18}}, "0": {"nearest_atoms_Å": {"Al": [2.57], "Sb": [2.65, 2.75, 2.75, 2.76]}, "largest_move_of_a_host_atom_Å": 2.49, "the_cell's_moment_μB": 5, "moment_on_the_guest_μB": 4.36, "highest_filled_orbital": {"eV": 0.45, "percent_on_the_guest": 5}, "lowest_empty_orbital": {"eV": 1.77, "percent_on_the_guest": 19}}, "-1": {"nearest_atoms_Å": {"Al": [2.51], "Sb": [2.62, 2.73, 2.75, 2.77]}, "largest_move_of_a_host_atom_Å": 2.27, "the_cell's_moment_μB": 4, "moment_on_the_guest_μB": 4.04, "highest_filled_orbital": {"eV": 1.14, "percent_on_the_guest": 25}, "lowest_empty_orbital": {"eV": 2.04, "percent_on_the_guest": 6}}}}, "DD-RSH-CAM": {"moments_and_shares": "Hirshfeld's and Voronoi's, in our DFT code", "by_charge": {"+2": {"nearest_atoms_Å": {"Sb": [2.76, 2.77, 2.78, 2.78], "Al": [3.13, 3.14, 3.15, 3.15, 3.16, 3.16]}, "largest_move_of_a_host_atom_Å": 0.16, "the_cell's_moment_μB": 5, "moment_on_the_guest_μB": 4.58, "highest_filled_orbital": {"eV": -0.2, "percent_on_the_guest": 0}, "lowest_empty_orbital": {"eV": 1.6, "percent_on_the_guest": 16}}, "+1": {"nearest_atoms_Å": {"Al": [2.8, 2.81, 2.81, 2.81], "Sb": [3.08, 3.08, 3.08, 3.09, 3.09, 3.09]}, "largest_move_of_a_host_atom_Å": 0.15, "the_cell's_moment_μB": 6, "moment_on_the_guest_μB": 4.84, "highest_filled_orbital": {"eV": 1.04, "percent_on_the_guest": 21}, "lowest_empty_orbital": {"eV": 1.84, "percent_on_the_guest": 13}}, "0": {"nearest_atoms_Å": {"Sb": [2.66, 2.81, 2.81, 2.82], "Al": [2.69]}, "largest_move_of_a_host_atom_Å": 2.51, "the_cell's_moment_μB": 5, "moment_on_the_guest_μB": 4.67, "highest_filled_orbital": {"eV": 0.38, "percent_on_the_guest": 4}, "lowest_empty_orbital": {"eV": 1.99, "percent_on_the_guest": 7}}}}}, "structure": {"host": {"relaxed_in": "r²SCAN+rVV10", "relaxed_by": "our DFT code", "cell": {"a": 6.158}, "sites": [["Al", "4a", 0, 0, 0], ["Sb", "4c", 0.25, 0.25, 0.25]], "starting_structure": "a measured one from the Crystallography Open Database"}, "defect_in_r²SCAN+rVV10": {"supercell_vectors_Å": [[9.237, 0.0, -9.237], [0.0, 9.237, -9.237], [9.237, 9.237, 0.0]], "the_16_nearest_atoms_from_the_guest_by_charge_Å": {"+2": [["Sb", -1.56, 1.58, 1.57], ["Sb", 1.58, 1.57, -1.58], ["Sb", -1.57, -1.6, -1.59], ["Sb", 1.6, -1.59, 1.58], ["Al", -3.12, 0.0, -0.01], ["Al", 0.02, 0.0, 3.14], ["Al", 0.02, -3.14, 0.0], ["Al", 0.01, -0.01, -3.15], ["Al", 3.15, 0.0, 0.0], ["Al", 0.01, 3.16, -0.01], ["Sb", -4.6, -1.55, 1.54], ["Sb", -1.53, -1.55, 4.61], ["Sb", -4.61, 1.55, -1.56], ["Sb", -1.53, -4.63, 1.54], ["Sb", -1.54, 4.63, -1.57], ["Sb", -1.54, 1.55, -4.64]], "+1": [["Al", 1.51, 1.51, 1.51], ["Al", -1.58, 1.57, -1.57], ["Al", 1.6, -1.67, -1.6], ["Al", -1.6, -1.67, 1.6], ["Sb", -0.01, -0.07, -3.06], ["Sb", -3.06, -0.07, -0.01], ["Sb", 3.08, -0.07, -0.02], ["Sb", -0.03, -0.07, 3.08], ["Sb", -0.03, 3.1, -0.02], ["Sb", -0.02, -3.13, -0.01], ["Al", 4.6, 1.49, -1.57], ["Al", 1.53, 1.48, -4.62], ["Al", 1.54, 4.59, -1.57], ["Al", -1.58, 1.49, 4.61], ["Al", -4.63, 1.48, 1.54], ["Al", -1.58, 4.59, 1.55]], "0": [["Al", -1.47, -1.44, -1.47], ["Sb", 1.5, 1.56, 1.5], ["Sb", 1.54, -1.54, -1.63], ["Sb", -1.63, -1.54, 1.54], ["Sb", -1.57, 1.58, -1.56], ["Al", 3.03, 0.04, 3.02], ["Al", 3.01, 3.08, -0.03], ["Al", -0.03, 3.08, 3.01], ["Al", 3.05, -3.07, -0.05], ["Al", -0.05, -3.07, 3.05], ["Al", 3.05, 0.03, -3.14], ["Al", -3.15, 0.03, 3.05], ["Al", -0.04, 3.09, -3.13], ["Al", -3.13, 3.1, -0.04], ["Al", -3.15, 0.09, -3.15], ["Al", 0.04, -3.12, -3.19]], "-1": [["Al", -1.56, -1.3, -1.46], ["Sb", 1.39, 1.62, 1.49], ["Sb", 1.37, -1.54, -1.73], ["Sb", -1.76, -1.49, 1.44], ["Sb", -1.62, 1.57, -1.55], ["Al", 2.9, 0.07, 2.99], ["Al", 2.87, -3.08, -0.16], ["Al", 2.87, 3.12, -0.09], ["Al", -0.24, -3.06, 2.95], ["Al", -0.19, 3.11, 2.96], ["Al", 2.87, 0.02, -3.25], ["Al", -3.31, 0.04, 2.95], ["Al", -0.21, 3.07, -3.21], ["Al", -0.22, -3.08, -3.25], ["Al", -3.22, -0.02, -3.13], ["Al", -3.29, 3.06, -0.13]]}}}, "notes": {"on all the methods": ["Charges from +3 to −3 were calculated, in a supercell of 54 atoms whose images lie 13.1 Å apart. There, at one mean-value k-point, away from Γ, VASP relaxed 178 defect structures with PBEsol, and then, with r²SCAN+rVV10, the best at each charge that the defect held. A relaxation stops, often at its first step in the second functional, once it is predicted to gain under 4 meV more in the first or 8 meV in the second (16 after its first step), and that gain is counted. One that runs out of steps may have up to 50 meV left. The size correction (after Kumagai and Oba) uses a static permittivity of 11.5. Of the structures in PBEsol, 120 began from random places, at charges of +2, +1, 0, −1 and −2, and two of these came to no usable end. An earlier best structure at each such charge was also relaxed further in PBEsol, towards a tolerance of 0.2 meV. Where PBEsol left other forms near the best there, the lowest few were relaxed in r²SCAN+rVV10 too. Last, eight in PBEsol began from the best structure of a nearby charge. That stage, with its finds carried to nearby charges, lowered the first supercell's own state by 0.12 eV at +2 and 0.37 eV at −1. Since the first supercell's size can decide between close structures, one more of them, at a charge of +1, was relaxed in r²SCAN+rVV10 in a larger one too. No clearly lower state came of that. After all that, one more structure was supplied, since other runs of ours suggested a lower state or a further stable charge. At 0 there was one that we had reached by relaxations, at this charge or others, from a structure that our searches by DFT had found for another guest in this crystal. That one was relaxed in r²SCAN+rVV10 in the first supercell and, if it was sound there, in the larger one, which decides. That lowered r²SCAN+rVV10's own state by 0.27 eV at 0. Each form that we had reached so was also tried in PBEsol at any nearby charge where it seemed promising, and only the best were supplied.", "But for what was supplied, only its likeliest places and some random ones were calculated, so a lower one may have been missed.", "A guest that takes a host atom's site, and leaves that atom between the others, can count as this defect too, but the search often misses such forms. The values aren't compared with those of the two as separate defects, which may cost less.", "Only the nearest neighbours are listed, so longer bonds may be left out.", "Every value leaves out spin–orbit coupling, which in r²SCAN+rVV10 narrows the host's gap by 0.21 eV (14%).", "The host was relaxed with its symmetry kept. On a coarser k-mesh that both codes took, VASP's gap with the supercell's PAW files differs from our DFT code's in HSE06 by +0.052 eV (+3.0%), and in DD-RSH-CAM by +0.204 eV (+11.4%). The conduction-band bottom is set by our DFT code's gap, so depths below it from VASP's cells would change by as much against VASP's own.", "DD-RSH-CAM's share of exact exchange comes from the electronic permittivity in r²SCAN, and wasn't made self-consistent. Fitted to the screening in the random-phase approximation on r²SCAN's bands, its inverse range is 1.14 Å⁻¹.", "The search can still miss a lower structure. In 91 settled defects of a random sample, twelve further random starting structures at each charge that they held lowered the least energy at some Fermi level by over 0.1 eV in 11, in r²SCAN's first supercell. The median of those falls was 0.4 eV (17% of the gap), and the largest 1.9 eV. Counting unstable charges too, 27 of 424 states fell by over 0.1 eV. This record's search had one more round than was tested there, and how often that still misses a structure wasn't measured.", "At a charge of +2 and −1, the search's last stage replaced its earlier state, for a gain of under 0.5 eV. That earlier state could still be the lower in a larger supercell or a hybrid.", "To scale any error here, 0.1 eV is 5.7% of this crystal's gap in HSE06. The tests and other runs of ours that the methods' notes cite mostly used earlier builds of the programs."], "on r²SCAN+rVV10": ["Aligned by the mean electrostatic potential, HSE06's valence-band top lies 0.26 eV below r²SCAN+rVV10's, and its conduction-band bottom 0.07 eV above r²SCAN+rVV10's, whose gap is 1.42 eV with the supercell's settings. Unless it is said below, a deep level stays put while those edges move, so its depth changes by that edge's shift.", "With r²SCAN+rVV10, VASP also relaxed the states that are stable or nearly so in a larger supercell, of 128 atoms whose images lie 17.4 Å apart, and corrected them likewise. That changed their energies by −0.04 eV at +2, +0.03 eV at +1, +0.06 eV at 0 and +0.04 eV at −1. In that cell they and the perfect crystal were last relaxed with four k-points in place of one, which by itself changed their energies by up to 0.06 eV. The results include those changes, while the structures and the relaxation that follows a capture are the first cell's. Any other charge takes the change of the nearest one that was repeated. Counting from the valence-band top, the first cell alone gave (+2/+1) at 0.68 eV; (+1/0) at 1.06 eV; (0/−1) at 1.56 eV.", "At a charge of +2, with five unpaired electrons and 95% of the atoms' spin on one Mn, it has 4 Sb at 2.72 to 2.75 Å and 6 Al at 3.12 to 3.16 Å. At a charge of +1, with four unpaired electrons and 96% of the atoms' spin on one Mn, it has 4 Al at 2.62 to 2.81 Å and 6 Sb at 3.06 to 3.13 Å. At a charge of 0, with five unpaired electrons and 93% of the atoms' spin on one Mn, it has 1 Al at 2.53 Å and 4 Sb at 2.63 to 2.72 Å, and one Al atom has moved 2.5 Å away from it. At a charge of −1, with four unpaired electrons and 95% of the atoms' spin on one Mn, it has 1 Al at 2.50 Å and 4 Sb at 2.61 to 2.74 Å, and one Al atom has moved 2.3 Å away from it.", "From its element at 0 K, whatever else that would form, it costs 0.45 eV less.", "At a charge of +2 the defect can capture an electron from the conduction-band bottom, which frees 1.00 eV. Its luminescence isn't settled, since too much of its relaxation depends on how the final state lies in the supercell. The atoms then rearrange, by 19.5 amu^½ Å in mass-weighted distance. An atom moves by 1.5 Å or more, even to the nearest copy of the final structure. Any error in HSE06's gap passes into these energies. The two charges' structures weren't found in matching places and orientations, and copies that are alike in the crystal can differ in energy in this supercell at its one k-point. So the final state was relaxed again from its copy nearest the initial structure, and ended 0.09 eV higher.", "Where Mn has a partly filled d or f shell, its levels are less sure, since r²SCAN misplaces such a shell.", "With the Fermi level at the valence-band top, the formation energy is 8.49 eV at a charge of −3. By these runs that charge is never stable, and in a larger cell the defect may not keep it.", "The chemical potentials rest on energies at 0 K in r²SCAN+rVV10, by our DFT code, of the elements, the host and any competing phases, each relaxed within its symmetry and searched for lower magnetic states in small cells. Those phases were picked from lists of known and predicted crystals by earlier calculations and learned potentials' estimates, so one may have been missed. Unmeasured cells that seem to be only the host with a little of the guest weren't counted.", "At a charge of 0 and −1 it has in effect taken one Al's site in the first supercell, so the atom without a site is the host's."], "on HSE06": ["Our DFT code then relaxed the perfect cell and nine of the defect's structures in HSE06, on the same lattice but without dispersion forces. The perfect cell's atoms hardly moved. The valence-band top is the perfect cell's highest level, moved by HSE06's step from its k-point to the true top, and the gap of 1.8 eV is HSE06's by our DFT code.", "At each structure's end our DFT code searched for a lower electronic state, with the net spin free. The atoms were held in that search, so it can miss a state that is lower only once they have moved. For the states that count it found none more than 0.03 eV lower.", "At a charge of +1 the defect was also relaxed from the structure and spin that it has in DD-RSH-CAM, which gave no clearly lower state that it holds tightly. Last, this hybrid relaxed the defect straight from each supplied structure. At 0 that gave the state that counts, whose gain on relaxing is from there.", "With r²SCAN+rVV10, VASP also relaxed the states that are stable or nearly so in a larger supercell, of 128 atoms whose images lie 17.4 Å apart, and corrected them likewise. That changed their energies by −0.04 eV at +2, +0.03 eV at +1, +0.06 eV at 0 and +0.04 eV at −1. In that cell they and the perfect crystal were last relaxed with four k-points in place of one, which by itself changed their energies by up to 0.06 eV. HSE06 wasn't run in that cell, and its energies at those charges are given the same changes. Any other charge takes the change of the nearest one that was repeated.", "As the Fermi level rises through the gap, the defect's charge goes from +2 to +1, then 0, then −1. (+2/+1) lies 0.81 eV above the valence-band top and 0.94 eV below the conduction-band bottom. (+1/0) lies 0.98 eV above the valence-band top and 0.77 eV below the conduction-band bottom. (0/−1) lies 1.57 eV above the valence-band top and 0.18 eV below the conduction-band bottom.", "Counting from the valence-band top, the study from r²SCAN+rVV10's energies, in the same gap, has (+2/+1) at 0.76 eV; (+1/0) at 1.09 eV; (0/−1) at 1.54 eV.", "At a charge of +2, with five unpaired electrons and 87% of the atoms' spin on one Mn, it has 4 Sb at 2.72 to 2.75 Å and 6 Al at 3.12 to 3.16 Å. At a charge of +1, with four unpaired electrons and 94% of the atoms' spin on one Mn, it has 4 Al at 2.61 to 2.83 Å and 6 Sb at 3.06 to 3.13 Å. At a charge of 0, with five unpaired electrons and 87% of the atoms' spin on one Mn, it has 1 Al at 2.57 Å and 4 Sb at 2.65 to 2.76 Å, and one Al atom has moved 2.5 Å away from it. At a charge of −1, with four unpaired electrons and 93% of the atoms' spin on one Mn, it has 1 Al at 2.51 Å and 4 Sb at 2.62 to 2.77 Å, and one Al atom has moved 2.3 Å away from it.", "In HSE06 some of the charge is in a band at a charge of −3, so that state is left out.", "The defect's own relaxation in HSE06 gained 0.00 eV at +2, 0.02 eV at +1, 0.03 eV at 0, 0.03 eV at −1 and 0.02 eV at −2.", "At a charge of +2 the defect can capture an electron from the conduction-band bottom, which frees 0.94 eV. The atoms then rearrange, by 19.5 amu^½ Å in mass-weighted distance, and give 0.36 eV to phonons, so the emission peaks at 0.58 eV. An atom moves by 1.5 Å or more, even to the nearest copy of the final structure. Any error in HSE06's gap passes into these energies. So this capture's relaxation probably includes a step from one well to another, which one pair of parabolas doesn't describe, and no phonon energy, Huang–Rhys factor, barrier or width is given. This isn't the light of a transition within Mn's own d or f shells, which wasn't calculated. This hybrid's light, as it's calculated here, wasn't checked against measurement. This capture's relaxation rests on one k-point in the first supercell, and has no usable check on more. ", "Where Mn has a partly filled d or f shell, its levels are less sure, since its starting structures and spins come mostly from semilocal functionals, and a hybrid too can misplace such a shell.", "The charge +1 is stable by only 0.08 eV, which is within this method's error, so it may not be stable at all.", "At a charge of 0 and −1 it has in effect taken one Al's site in the first supercell, so the atom without a site is the host's."], "on DD-RSH-CAM": ["Our DFT code then relaxed the perfect cell and nine of the defect's structures in DD-RSH-CAM, on the same lattice but without dispersion forces. The perfect cell's atoms hardly moved. The valence-band top is the perfect cell's highest level, moved by DD-RSH-CAM's step from its k-point to the true top, and the gap of 1.8 eV is DD-RSH-CAM's by our DFT code. DD-RSH-CAM's share of exact exchange falls from 100% at short range to 10% at long range, which is the inverse of the crystal's electronic permittivity, and is half way between at 0.4 Å.", "At each structure's end our DFT code searched for a lower electronic state, with the net spin free. The atoms were held in that search, so it can miss a state that is lower only once they have moved. At a charge of +1 the state that counts is that search's, with six unpaired electrons, and lies 0.27 eV below the state with four unpaired electrons from which the search began, which is part of its gain on relaxing. At a charge of −3 the state that counts is that search's, with four unpaired electrons, and lies 0.03 eV below the state with two unpaired electrons from which the search began, which is part of its gain on relaxing.", "At a charge of +1 the defect was also relaxed from the structure and spin that it has in HSE06, which gave no clearly lower state that it holds tightly. Last, this hybrid relaxed the defect straight from each supplied structure. At 0 that gave the state that counts, whose gain on relaxing is from there.", "With r²SCAN+rVV10, VASP also relaxed the states that are stable or nearly so in a larger supercell, of 128 atoms whose images lie 17.4 Å apart, and corrected them likewise. That changed their energies by −0.04 eV at +2, +0.03 eV at +1, +0.06 eV at 0 and +0.04 eV at −1. In that cell they and the perfect crystal were last relaxed with four k-points in place of one, which by itself changed their energies by up to 0.06 eV. DD-RSH-CAM wasn't run in that cell, and its energies at those charges are given the same changes. Any other charge takes the change of the nearest one that was repeated.", "As the Fermi level rises through the gap, the defect's charge goes from +2 to +1, then 0. (+2/+1) lies 0.91 eV above the valence-band top and 0.88 eV below the conduction-band bottom. (+1/0) lies 0.96 eV above the valence-band top and 0.83 eV below the conduction-band bottom. No negative state was found to be stable in the gap (though the crossing (0/−1) lies only 0.08 eV inside the conduction band).", "Counting from the valence-band top, the study from r²SCAN+rVV10's energies, in HSE06's gap of 1.8 eV, has (+2/+1) at 0.76 eV; (+1/0) at 1.09 eV; (0/−1) at 1.54 eV. That puts (+2/+1) 1.00 eV, (+1/0) 0.66 eV and (0/−1) 0.21 eV below HSE06's conduction-band bottom.", "At a charge of +2, with five unpaired electrons and 92% of the atoms' spin on one Mn, it has 4 Sb at 2.77 Å and 6 Al at 3.13 to 3.16 Å. At a charge of +1, with six unpaired electrons and 81% of the atoms' spin on one Mn, it has 4 Al at 2.81 Å and 6 Sb at 3.09 Å. At a charge of 0, with five unpaired electrons and 93% of the atoms' spin on one Mn, it has 4 Sb at 2.66 to 2.82 Å and 1 Al at 2.69 Å, and one Al atom has moved 2.5 Å away from it.", "The defect's own relaxation in DD-RSH-CAM gained 0.02 eV at +2, 0.35 eV at +1, 0.15 eV at 0, 0.13 eV at −1, 0.22 eV at −2 and 0.32 eV at −3.", "At a charge of +1 the defect can capture a hole from the valence-band top, which frees 0.91 eV. The atoms then rearrange, by 19.9 amu^½ Å in mass-weighted distance, and give 0.06 eV to phonons, so the emission peaks at 0.85 eV. Of that relaxation, 0.05 eV is the correction for the cell's size, mostly for the ions' polarisation beyond it. The motion and its forces are only those within the cell. An atom moves by 1.5 Å or more, even to the nearest copy of the final structure. They relax too little within the cell for the phonons' energy to be told from noise, but by a classical estimate the band is 0.13 eV wide at half its height at 300 K. Any error in DD-RSH-CAM's gap passes into these energies. One pair of parabolas doesn't describe so long a move, so the phonons' energy, the Huang–Rhys factor and the barrier can't be trusted. This isn't the light of a transition within Mn's own d or f shells, which wasn't calculated. With so little relaxation the barrier can't be told from noise either. This hybrid's light, as it's calculated here, wasn't checked against measurement. This capture's relaxation rests on one k-point in the first supercell, and has no usable check on more. ", "Where Mn has a partly filled d or f shell, its levels are less sure, since its starting structures and spins come mostly from semilocal functionals, and a hybrid too can misplace such a shell.", "The charge +1 is stable by only 0.02 eV, which is within this method's error, so it may not be stable at all.", "At a charge of 0 it has in effect taken one Al's site in the first supercell, so the atom without a site is the host's."]}, "run_times": ["HSE06 single point, with a search for lower states, in our DFT code (54 atoms): 18 s on one H200.", "HSE06 relaxation, with a search for lower states, in our DFT code (54 atoms): 9 s on one H200.", "HSE06 band edges of the host in our DFT code (2 atoms): 6 s on 16 vCPUs (AMD EPYC).", "HSE06 relaxation, with a search for lower states, in our DFT code, 8 runs (55 atoms): 291 to 4,421 s each on 8 vCPUs (AMD EPYC, Intel Xeon).", "DD-RSH-CAM single point, with a search for lower states, in our DFT code (54 atoms): 15 s on one H200.", "DD-RSH-CAM relaxation, with a search for lower states, in our DFT code (54 atoms): 11 s on one H200.", "DD-RSH-CAM band edges of the host in our DFT code (2 atoms): 7 s on 16 vCPUs (AMD EPYC).", "DD-RSH-CAM relaxation, with a search for lower states, in our DFT code, 9 runs (55 atoms): 574 to 3,702 s each on 8 vCPUs (AMD EPYC, Intel Xeon).", "HSE06 relaxation, with a search for lower states, in our DFT code (55 atoms): 27 s on one H100.", "HSE06 single point, with a search for lower states, in our DFT code (55 atoms): 1,420 s on 8 vCPUs (Intel Xeon).", "DD-RSH-CAM relaxation, with a search for lower states, in our DFT code (55 atoms): 30 s on one H100.", "DD-RSH-CAM single point, with a search for lower states, in our DFT code (55 atoms): 275 s on 8 vCPUs (AMD EPYC).", "HSE06 single point of a reference in our DFT code (29 atoms): 716 s on 8 vCPUs (AMD EPYC).", "r²SCAN+rVV10 single point, with a search for lower states, in our DFT code, 5 runs (54 to 55 atoms): 104 to 365 s each on 8 vCPUs (AMD EPYC 9755, Intel Xeon).", "r²SCAN+rVV10 single point of a reference in our DFT code (29 atoms): 79 s on 8 vCPUs (AMD EPYC)."]}